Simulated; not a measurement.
{"formula": "Cu2Cr3SnS8", "space_group": "R-3m", "property": "lattice thermal conductivity", "of": {"temperature_K": 300}, "method": {"name": "the phonons' Boltzmann equation with three-phonon, four-phonon and isotope scattering but none by electrons or spins, and wave-like tunnelling between branches, on forces from r²SCAN", "program": "The DFT code, phono3py 4.13 and FourPhonon 1.3, with our own scripts for the force constants", "known_error": "In our test on six metals, against the lattice's part in published calculations that have the electrons' scattering, three came within 15% and three were about 2 to 4 times too high, and four carbides and nitrides that we checked for their high values were 4 to 9 times too high."}, "notes": ["The conductivity is a mean over directions, for the perfect lattice as it is at 0 K, whether or not that survives to this temperature.", "The force constants were fitted to the forces in 46 randomly displaced supercells, without the long-range forces of Born charges, which need a gap.", "The forces are those of the antiferromagnetic state that was calculated, at 0 K. Heat that the spins carry is left out, and so is their scattering of phonons. That scattering would lower the lattice's part, above all where the spins are disordered.", "In r²SCAN the crystal has no gap, or one of under 0.1 eV. Heat that electrons carry, which is most of a good metal's, is left out, and so is their scattering of phonons. In our test, InAs, InSb and black phosphorus, whose calculated gaps are under 0.1 eV, came within 13% of their measured conductivities. Cu, TiC and θ-TaN came within 15% of the lattice's part in published calculations that have that scattering, but W was 4 times as high. Al was about 2 to 3.5 times as high as published even without it. TiN, HfN, TaC and NbC, which were checked for their high values, were 4 to 9 times as high as published lattice parts.", "The strongest bonds set the cubic forces' share, which says little of a loosely held atom.", "The carriers' medians are weighted by the heat that each mode carries, and that of the free path needn't be the product of the other two. These medians follow whichever modes still carry the heat, so more scattering can raise them.", "Branches are counted from the lowest at each wavevector.", "The phonons' mesh has 729 wavevectors, and a listed mode's share of the heat is that of all its equivalent wavevectors together. The modes nearest Γ also stand for the longer waves that the mesh misses, so their shares, and those of the lowest frequencies, depend on the mesh.", "Tunnelling between branches is in the conductivity, and is left out of the shares of the heat and of the medians.", "The crystal is taken as perfectly ordered, and any mixing of its elements on one kind of site, as in a solid solution, would usually lower the conductivity, and greatly if their masses differ widely.", "An element's sites are numbered in the order in which the structure lists them.", "The heat capacity and the diffusivity too are the vibrations' alone.", "The supercells' electrons are smeared by 0.2 eV, which weakens any anomaly that comes from the Fermi surface.", "Wavevectors q are in the reciprocal axes of the conventional cell.", "The values leave out spin–orbit coupling.", "The remaining notes are on the crystal's structure and ground state.", "Without a U, r²SCAN can turn an insulating sulfide or selenide with moments into a metal, as r²SCAN did GaV₄S₈ in our tests, though most such metals had no gap in HSE06 either.", "r²SCAN can give a metal moments that are too large, or that the real one lacks, and can choose the wrong order."], "caution": "Some of these results are doubtful; see the notes after them.", "structure": {"cell": {"a": 7.039, "c": 17.609}, "sites": [["Cu", "6c", 0, 0, 0.3709], ["Cr", "9d", 0.5, 0, 0.5], ["Sn", "3a", 0, 0, 0], ["S", "6c", 0, 0, 0.2415], ["S", "18h", 0.162, 0.838, 0.0904]], "relaxed_in": "r²SCAN", "starting_structure": "a guess, made by putting other elements into another crystal's structure, and relaxing or resizing it with learned potentials"}, "values": {"conductivity_W_per_m_K": 13, "conductivity_by_axis_W_per_m_K": {"a": 12, "b": 12, "c": 13}, "isotopically_pure_conductivity_W_per_m_K": 13, "conductivity_in_100_nm_grains_W_per_m_K": 4.7, "conductivity_by_axis_within_one_100_nm_grain_W_per_m_K": {"a": 4.7, "b": 4.7, "c": 4.5}, "frequency_below_which_heat_is_carried_in_100_nm_grains_cm-1": {"50%": 66, "90%": 161}, "percent_of_heat_by_the_lowest_three_branches_in_100_nm_grains": 73, "lattice_thermal_diffusivity_mm2_per_s": 6.1, "isochoric_heat_capacity_MJ_per_m3_K": 2.06, "heat_carriers": {"median_free_path_nm": 260, "median_speed_km_per_s": 2.9, "median_lifetime_ps": 73, "percent_of_heat_capacity_that_carries_half_the_heat": 0.33}, "frequency_below_which_heat_is_carried_cm-1": {"50%": 40, "90%": 96}, "percent_of_heat_by_frequency_cm-1": {"0 to 20": 15, "20 to 40": 34, "40 to 60": 23, "60 to 80": 14, "80 to 100": 5, "100 to 120": 2, "120 to 140": 1, "140 to 160": 2, "over 160": 4}, "percent_of_heat_by_branch": {"1": 29, "2": 39, "3": 21, "4": 1, "5": 1, "6": 1, "7 to 42": 7}, "modes_that_carry_the_most_heat": [{"branch": 3, "at": "q = (1/9, 0, 0)", "equivalent_wavevectors": 6, "frequency_cm-1": 35, "speed_km_per_s": 5.6, "lifetime_ps": 130, "percent_of_heat": 7.3}, {"branch": 2, "at": "q = (1/9, 0, 0)", "equivalent_wavevectors": 6, "frequency_cm-1": 18, "speed_km_per_s": 3.0, "lifetime_ps": 380, "percent_of_heat": 6.3}, {"branch": 1, "at": "q = (1/9, 0, 0)", "equivalent_wavevectors": 6, "frequency_cm-1": 18, "speed_km_per_s": 3.0, "lifetime_ps": 280, "percent_of_heat": 4.8}, {"branch": 2, "at": "q = (0, 1/9, 1/3)", "equivalent_wavevectors": 6, "frequency_cm-1": 28, "speed_km_per_s": 3.1, "lifetime_ps": 270, "percent_of_heat": 4.4}, {"branch": 2, "at": "q = (1/9, 0, 1/3)", "equivalent_wavevectors": 6, "frequency_cm-1": 28, "speed_km_per_s": 3.2, "lifetime_ps": 230, "percent_of_heat": 4.0}, {"branch": 2, "at": "q = (1/9, 1/9, 1/3)", "equivalent_wavevectors": 12, "frequency_cm-1": 38, "speed_km_per_s": 2.9, "lifetime_ps": 110, "percent_of_heat": 2.6}, {"branch": 3, "at": "q = (0, 0, 1/3)", "equivalent_wavevectors": 2, "frequency_cm-1": 39, "speed_km_per_s": 6.1, "lifetime_ps": 96, "percent_of_heat": 2.6}, {"branch": 1, "at": "q = (1/9, 0, 1/3)", "equivalent_wavevectors": 6, "frequency_cm-1": 25, "speed_km_per_s": 2.9, "lifetime_ps": 180, "percent_of_heat": 2.6}], "heat_capacity_weighted_anharmonic_linewidth_percent_of_frequency": 1.1, "cubic_forces_at_classical_thermal_displacements_percent_of_harmonic": 18, "four_phonon_percent_of_heat_carrying_phonons_scattering": 6, "tunnelling_percent_of_conductivity": 1}, "ground_state": {"method": "r²SCAN", "program": "dft", "energy_above_hull_meV_per_atom": 6, "magnetic_order": "antiferromagnetic"}, "notes_on_the_results": {"notes": ["Its phonons live so long that scattering by electrons, which is left out, may well dominate. So the conductivity may be several times too high, and fall too fast with temperature.", "The conductivity would be 7% higher without four-phonon scattering, and unchanged in the relaxation-time approximation.", "Our own correction for the longest sound waves, which phono3py's mesh samples poorly, gives 18% of the conductivity.", "The grains' walls are taken to scatter every phonon. The conductivity in grains includes 0.19 W/(m K) of tunnelling, which was calculated again with the walls' scattering added to the modes' widths. The values by axis within one grain include tunnelling.", "By the fitted force constants, the lowest optical mode at Γ is 96 cm⁻¹, moving the atoms mostly perpendicular to c, with 56% of its kinetic energy on Sn, 22% on Cr and 21% on S (12% on S2); and the lowest mode of the waves that double the cell, at q = (1/2, 0, 1/2), is 64 cm⁻¹, moving the atoms mostly perpendicular to c, with 50% of its kinetic energy on Sn, 27% on S (23% on S2), 13% on Cu and 11% on Cr. A mode can be low because its atoms are heavy, so these shares needn't show which atom is held most loosely.", "A separate calculation of its harmonic spectrum, by frozen waves, found no imaginary mode at its own wavevectors.", "The remaining notes are on the crystal's structure and ground state.", "The ground state's Fermi level lies about 0.3 eV below a gap of about 0.7 eV, with 2 holes between them for every 28 atoms."]}, "run_times": {"this_property": ["Drawing of randomly displaced supercells: 2 s on 4 vCPUs (Intel Xeon).", "r²SCAN single point, 50 runs (spin-polarised): from 40 s (84 atoms, 2×2×2 k-mesh) to 4.4 min (140 atoms, 16 k-points) on 16 vCPUs, summing to 1.8 h.", "phono3py and FourPhonon, phonon Boltzmann transport with three-phonon scattering and randomly sampled four-phonon processes, after a fit of force constants to given forces (14 atoms, 729 three-phonon q-points): 4.7 min on 16 vCPUs (AMD EPYC).", "Together these used 30 vCPU-hours."]}}